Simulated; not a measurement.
{"formula": "Zr2Rh12P7", "space_group": "P-3", "property": "electric field gradients and quadrupole couplings", "method": {"name": "r²SCAN", "program": "dft", "known_error": "In our tests on 74 crystals, 83 quadrupole couplings of various elements lay typically 10% from the measured ones, and within 25% four times in five, though small ones can be far off."}, "notes": ["The gradients are for atoms at rest. Vzz is the tensor's principal value of largest size. A coupling is the size of eQVzz/h, for the isotope's tabulated quadrupole moment Q (Stone, IAEA, INDC(NDS)-0833, 2021). A site's number counts its element's sites in the structure's order."], "values": {"sites": {"Zr": {"Vzz_1e21_V_per_m2": -1.17, "asymmetry": 0.0, "Vzz_axis": "along c", "isotope": "91Zr", "quadrupole_coupling_size_MHz": 4.98, "highest_NQR_line_MHz": 1.49}, "Rh1": {"Vzz_1e21_V_per_m2": -2.45, "asymmetry": 0.32}, "Rh2": {"Vzz_1e21_V_per_m2": -1.59, "asymmetry": 0.02}, "P1": {"Vzz_1e21_V_per_m2": 5.55, "asymmetry": 0.0}, "P2": {"Vzz_1e21_V_per_m2": 2.76, "asymmetry": 0.51}}}, "structure": {"cell": {"a": 9.51, "c": 3.788}, "sites": [["Zr", "2d", "1/3", "2/3", 0.2525], ["Rh", "6g", 0.0756, 0.4581, 0.7492], ["Rh", "6g", 0.1107, 0.2636, 0.2494], ["P", "1a", 0, 0, 0], ["P", "6g", 0.1221, 0.7156, 0.7454]], "relaxed_in": "r²SCAN", "starting_structure": "a calculated one from the Materials Project"}, "ground_state": {"method": "r²SCAN", "program": "dft", "energy_above_hull_meV_per_atom": 71, "magnetic_order": "none"}, "notes_on_the_results": {"notes": ["At Rh1, Rh2, P1 and P2, a coarser mesh of k-points may change the gradient by up to a quarter, or by 0.04 × 10²¹ V/m² where it is small."]}, "run_times": {"this_property": ["r²SCAN single point with electric field gradients, 2 runs (21 atoms): 23 s (324 k-points) and 33 s (672 k-points) on 16 vCPUs."]}}